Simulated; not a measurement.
{"formula": "Ti5NbIn2", "space_group": "I4/mmm", "property": "plasma frequency and Fermi velocity", "method": {"name": "r²SCAN", "program": "The DFT code and BoltzTraP2 26.3.1", "known_error": "In our tests on 28 metals, its plasma frequencies missed the measured ones by 13% in the median and were mostly too high, most of all in the magnets Fe and FeSn, at 1.7 and 2.6 times the measured."}, "notes": ["BoltzTraP2 interpolated the bands from 480 irreducible k-points. The sums over the Fermi surface are at 300 K, without spin–orbit coupling. The plasma frequency is Drude's, unscreened. All electrons are taken to have one mean free path λ, which isn't calculated. Correlations that make electrons heavier are left out.", "These are the figures of the magnetic order that is given, and can change much with that order.", "The remaining notes are on the crystal's structure and ground state.", "r²SCAN can give a metal moments that are too large, or that the real one lacks, and can choose the wrong order."], "values": {"plasma_frequency_eV": 2.57, "rms_fermi_velocity_1e5_m_per_s": 2.43, "resistivity_times_mean_free_path_1e-16_ohm_m2": 20.8, "lowest_plasma_frequency_eV": 1.33, "highest_plasma_frequency_eV": 3.0, "resistivity_times_mean_free_path_along_best_axis_1e-16_ohm_m2": 15.4, "resistivity_times_mean_free_path_along_worst_axis_1e-16_ohm_m2": 70.5}, "structure": {"cell": {"a": 4.755, "c": 12.987}, "sites": [["Ti", "2a", 0, 0, 0], ["Ti", "8g", 0, 0.5, 0.115], ["Nb", "2b", 0, 0, 0.5], ["In", "4e", 0, 0, 0.2505]], "relaxed_in": "r²SCAN", "starting_structure": "a calculated one from the Alexandria database"}, "ground_state": {"method": "r²SCAN", "program": "dft", "energy_above_hull_meV_per_atom": 17, "magnetic_order": "antiferromagnetic"}, "notes_on_the_results": {"notes": ["The plasma frequency is 3.00 eV in the ab plane and 1.33 along c, with a root mean square of 2.57. On their own k-mesh, these sums have 0.78 states per eV and atom at the Fermi level.", "The resistivity times λ is 15.4 × 10⁻¹⁶ Ω m² in the ab plane and 70.5 along c, with a harmonic mean of 20.8."]}, "run_times": {"this_property": ["r²SCAN single point with band energies, 7 runs (16 atoms, 324 k-points, spin-polarised): from 26 s (bands at 40 k-points) to 98 s (bands at 320 k-points) on 16 vCPUs (AMD EPYC), summing to 7.1 min.", "BoltzTraP2, band interpolation and Boltzmann transport, 4 runs (16 atoms): from 4 s (24 bands, 40 irreducible k-points) to 9 s (26 bands, 480 irreducible k-points) on 4 vCPUs (AMD EPYC), summing to 23 s.", "Together these used 1.9 vCPU-hours."]}}